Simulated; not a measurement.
{"what": "The passage of one Cr atom through graphene with a divacancy whose 4 rim atoms each carry one H.", "series": ["Metals through graphene with a divacancy whose 4 rim atoms each carry one H (the metal changes)", "Cr through openings in graphene (the opening changes)"], "method": "Plane-wave PAW DFT in our DFT code, with a smooth cutoff about 510 eV, Gaussian smearing of 0.05 eV, a dipole correction and a search for lower electronic states at each minimum and top. Structures, and every value that names no other method, are from r²SCAN+rVV10 on a shifted 2×2 k-mesh, at its own lattice constant. The values of HSE06+rVV10, rev-vdW-DF2, RPBE are single points at those structures, and not their own minima or saddles. HSE06's rVV10 has our DFT code's own fitted damping. RPBE has no dispersion. Each value under energies includes the change that r²SCAN+rVV10 gave on a shifted 4×4 k-mesh. The periodic cell is neutral, with one guest, and the sheet free-standing, with no substrate, metal film or field. Energies are static, with no zero-point or thermal terms, and with collinear spin and no spin–orbit coupling.", "search": "The learned potential PET-MAD-S 1.6 proposed the structures: it dropped the atom on up to ten spots of each face (or of one, where they're alike) and put it at 16 random places in the sheet, all within 2.5 Å of the defect's middle, and relaxed 11 ways through, of which 2 had their minima relaxed in DFT. The minima and tops given here were then relaxed in r²SCAN+rVV10, with every atom free and the cell fixed, the tops by a climbing elastic band. The atom was also dropped into the widest channel in r²SCAN+rVV10 itself. The path is the lowest over all those hops, which may be joined through copies by symmetry. Hops that looked far lower than the highest weren't climbed. No path was tried on which the atom stays behind in place of one of the sheet's, so a lower route may exist.", "lab_check": "The barriers are unchecked, as we found no measured one for a metal's passage through a known opening. Against related measurements, mostly on supported sheets or bulk crystals, r²SCAN+rVV10 missed two of our marks. Taking a top under the free atom's energy plus 0.3 eV as passable, it gave 4 of 5 reported outcomes (3 of them inferred with DFT's help), but not the only one that was blocked, Au at bilayer silica. For K on graphene it gave a binding 46% (0.46 eV) stronger, and a height just over 7% lower, than those on graphite, against marks of 25% and 7%. It met our marks on 6 bond lengths in graphene's holes (1.2% off on average; 4 are EXAFS fits of N-doped carbon powders) and on adatoms' sites and magnetism (5 of 6 right, but not Co's site).", "known_errors": "The search can miss a lower path or minimum. A second one, with other random starts and twice the effort, moved 5 of 58 random cases' barriers by over 0.1 eV: one down by 0.4 eV (53%), and four up by 8 to 14%. Another learned potential led DFT to a barrier over 0.1 eV lower in 2 of 27 (by 4 to 5%), and to such a deeper minimum in 1 of 28 (by 7% of its binding). Cells about twice as large moved 10 barriers by 0.05 eV on average (1.5% of their mean, but 45% of the smallest), and their binding energies by up to 7%, though the cases that depend most on the k-mesh weren't among them. In 4 cases VASP, on the same structures, differed by up to 0.02 eV in the barrier (at most 8%) and up to 0.13 eV in the binding energy (29% of that one).", "definitions": "A minimum counts if the guest has pulled none of the sheet's atoms from its place and lies within 3.3 Å of the defect's axis, or else only where no other was found. A landing is the lowest such one that an atom dropped from that side relaxed into, which can lie within the sheet, or at which the proposed paths stopped at over 0.5 Å from the middle on that side, if the way from there has the same top. A barrier is the path's top over that landing, so it leaves out the energy to get away again afterwards. The binding energy is the free atom's and the empty sheet's, less that of the deepest minimum that counts, which needn't lie on the path. A height is over the sheet's middle plane, as that lies about the atom. The solid metal is antiferromagnetic bcc Cr.", "empty_sheet": {"cell": "C70H4", "unstrained_lattice_constant_A": 2.455, "faces_are_alike": true, "widest_straight_channel_radius_to_the_nuclei_A": 1.35, "buckling_A": 1.16, "cell_moment_muB": {"r²SCAN+rVV10": 0.0, "HSE06+rVV10": 0.0, "rev-vdW-DF2": 0.0, "RPBE": 0.0}, "work_function_of_the_upper_face_eV": 4.27, "about": "This is the lowest form that was found from starts near the plain cut. One whose atoms have hopped to other sites could be lower.", "largest_move_as_the_opening_relaxed_A": 1.48}, "free_atom_moment_muB": {"r²SCAN+rVV10": 6.0, "HSE06+rVV10": 6.0, "rev-vdW-DF2": 6.0, "RPBE": 6.0}, "outcome": "In r²SCAN+rVV10 the cell's moment is 6 μB at the upper landing and 4 at the top, so the barrier assumes that the spin changes freely on the way.", "energies": {"barrier_from_above_eV": {"r²SCAN+rVV10": 0.49, "HSE06+rVV10": 0.7, "rev-vdW-DF2": 0.23, "RPBE": 0.43}, "binding_energy_eV": {"r²SCAN+rVV10": 0.78, "HSE06+rVV10": 0.29, "rev-vdW-DF2": 1.2, "RPBE": 0.49}, "top_over_the_free_atom_eV": {"r²SCAN+rVV10": -0.19, "HSE06+rVV10": 0.16, "rev-vdW-DF2": -0.43, "RPBE": 0.18}, "top_over_the_deepest_minimum_eV": {"r²SCAN+rVV10": 0.59, "HSE06+rVV10": 0.45, "rev-vdW-DF2": 0.77, "RPBE": 0.67}, "deepest_minimum_over_the_solid_metal_eV": {"r²SCAN+rVV10": 2.97}, "top_over_the_solid_metal_eV": {"r²SCAN+rVV10": 3.56}, "deepest_minimum_over_an_adatom_on_the_perfect_sheet_eV": {"r²SCAN+rVV10": -0.36, "HSE06+rVV10": -0.04, "rev-vdW-DF2": -0.79, "RPBE": -0.54}, "top_over_an_adatom_on_the_perfect_sheet_eV": {"r²SCAN+rVV10": 0.23, "HSE06+rVV10": 0.41, "rev-vdW-DF2": -0.02, "RPBE": 0.13}}, "agreement": {"barrier_from_above": "The 4 functionals span 0.47 eV (96% of r²SCAN+rVV10's value), and agree on the sign.", "binding_energy": "The 4 functionals span 0.91 eV (117% of r²SCAN+rVV10's value), and agree on the sign.", "top_over_the_free_atom": "The 4 functionals span 0.61 eV (321% of r²SCAN+rVV10's value), and differ in sign."}, "rates": {"about": "log₁₀ of the passages a second of an atom at the upper landing, by Arrhenius's law with an assumed, and not calculated, attempt frequency of 10¹³ per second. It leaves out getting away on the far side, and the atom's leaving by easier ways.", "at_100_C": {"r²SCAN+rVV10": 6.4, "HSE06+rVV10": 3.5, "rev-vdW-DF2": 9.9, "RPBE": 7.2, "spread_in_decades": 6.3}, "at_400_C": {"r²SCAN+rVV10": 9.3, "HSE06+rVV10": 7.8, "rev-vdW-DF2": 11.3, "RPBE": 9.8, "spread_in_decades": 3.5}}, "landing_from_above": {"height_A": 2.36, "nearest_neighbours_A": {"C": [2.23]}, "guest_hirshfeld_moment_muB": 5.2, "guest_bader_charge_e": 0.42, "largest_move_of_a_sheet_atom_A": 0.16, "cell_moment_muB": {"r²SCAN+rVV10": 6.0, "HSE06+rVV10": 6.0, "rev-vdW-DF2": 6.0, "RPBE": 6.0}, "work_function_of_the_upper_face_eV": 4.03}, "deepest_minimum": {"height_A": 0.52, "nearest_neighbours_A": {"H": [1.89, 1.89], "C": [2.03, 2.03, 2.14, 2.14]}, "guest_hirshfeld_moment_muB": 2.88, "guest_bader_charge_e": 1.16, "largest_move_of_a_sheet_atom_A": 0.67, "cell_moment_muB": {"r²SCAN+rVV10": 2.0, "HSE06+rVV10": 2.0, "rev-vdW-DF2": 2.0, "RPBE": 2.0}, "about_the_moments": "On the finer k-mesh r²SCAN+rVV10 gives the cell 2.2 μB, so these moments, and the splitting of any levels, come partly from the coarser one.", "work_function_of_the_upper_face_eV": 3.92}, "top_of_the_path": {"height_A": 1.07, "nearest_neighbours_A": {"H": [1.89], "C": [2.02, 2.22, 2.28, 2.33]}, "guest_hirshfeld_moment_muB": 3.72, "guest_bader_charge_e": 1.01, "largest_move_of_a_sheet_atom_A": 0.83, "cell_moment_muB": {"r²SCAN+rVV10": 4.0, "HSE06+rVV10": 4.0, "rev-vdW-DF2": 3.68, "RPBE": 3.75}, "work_function_of_the_upper_face_eV": 3.85, "energy_of_bending_the_sheet_alone_eV": 1.4}, "lower_minimum_with_an_atom_of_the_sheet_out_of_its_place": {"under_the_deepest_that_counts_eV": 0.06, "height_A": -0.72, "from_the_axis_A": 0.36, "nearest_neighbours_A": {"H": [1.6, 1.84], "C": [2.03, 2.03, 2.1, 2.24]}, "sheet_bonds_opened": ["C–H from 1.08 to 2.67 Å"]}, "path": {"about": "From above to below, in r²SCAN+rVV10, without the finer mesh. Energies count from the landing from above, and the images' include the smearing's entropy.", "steps": [{"minimum_eV": 0.0, "height_A": 2.36, "nearest_neighbours_A": {"C": [2.23]}}, {"hop": "climbed", "top_eV": 0.23, "images_height_A": [2.36, 2.43, 2.45, 2.22, 2.0, 2.17, 2.13, 2.04], "images_eV": [0.0, 0.03, 0.09, 0.18, 0.23, 0.18, 0.13, 0.12], "images_cell_moment_muB": [6.0, 6.0, 6.0, 6.0, 6.0, 6.0, 6.0, 6.0]}, {"minimum_eV": 0.12, "height_A": 2.04, "nearest_neighbours_A": {"C": [2.35, 2.39, 2.55]}}, {"hop": "climbed", "top_eV": 0.51, "images_height_A": [2.04, 1.87, 1.55, 1.37, 1.22, 1.07, 0.73, 0.57, 0.52], "images_eV": [0.12, 0.14, 0.22, 0.35, 0.45, 0.51, 0.1, -0.1, -0.12], "images_cell_moment_muB": [6.0, 5.9, 4.0, 4.0, 4.0, 4.0, 2.0, 2.0, 2.0]}, {"minimum_eV": -0.12, "height_A": 0.52, "nearest_neighbours_A": {"H": [1.89, 1.89], "C": [2.03, 2.03, 2.14, 2.14]}}, {"hop": "climbed", "top_eV": 0.27, "images_height_A": [0.52, 0.42, -0.0, -0.44, -0.52], "images_eV": [-0.12, -0.07, 0.27, -0.07, -0.12], "images_cell_moment_muB": [2.0, 2.0, 2.1, 2.0, 2.0]}, {"minimum_eV": -0.12, "height_A": -0.52, "nearest_neighbours_A": {"H": [1.89, 1.89], "C": [2.03, 2.03, 2.14, 2.14]}}, {"hop": "a copy of another by symmetry", "top_eV": 0.51, "images_height_A": [-0.52, -0.57, -0.73, -1.07, -1.22, -1.37, -1.55, -1.87, -2.04], "images_eV": [-0.12, -0.1, 0.1, 0.51, 0.45, 0.35, 0.22, 0.14, 0.12], "images_cell_moment_muB": [2.0, 2.0, 2.0, 4.0, 4.0, 4.0, 4.0, 5.9, 6.0]}, {"minimum_eV": 0.12, "height_A": -2.04, "nearest_neighbours_A": {"C": [2.35, 2.39, 2.55]}}, {"hop": "a copy of another by symmetry", "top_eV": 0.23, "images_height_A": [-2.04, -2.13, -2.17, -2.0, -2.22, -2.45, -2.43, -2.36], "images_eV": [0.12, 0.13, 0.18, 0.23, 0.18, 0.09, 0.03, 0.0], "images_cell_moment_muB": [6.0, 6.0, 6.0, 6.0, 6.0, 6.0, 6.0, 6.0]}, {"minimum_eV": 0.0, "height_A": -2.36, "nearest_neighbours_A": {"C": [2.23]}}], "crosses_this_far_from_the_axis_A": 0.0, "higher_paths_tops_eV": [0.68, 2.02]}, "structures": {"about": "Cartesian positions in Å, from r²SCAN+rVV10, of the guest and of 24 of the sheet's atoms about its way.", "cell": [[14.728, 0.0, 0.0], [-7.364, 12.755, 0.0], [0.0, 0.0, 14.0]], "empty": ["C -1.83 2.49 0.25", "C -0.61 1.87 0.58", "C 1.84 -3.91 -0.16", "C 0.61 -1.87 -0.58", "C 1.83 -2.49 -0.25", "C 1.92 0.40 0.58", "C 3.07 -0.34 0.25", "C 0.61 2.52 0.52", "C 1.87 1.79 0.52", "C 3.05 -1.76 0.00", "C 3.08 2.50 0.30", "C -4.30 -0.36 -0.16", "C -3.08 -2.50 -0.30", "C -3.07 0.34 -0.25", "C -1.92 -0.40 -0.58", "C -3.05 1.76 0.00", "C -0.62 -3.92 -0.30", "C 0.61 -4.62 -0.20", "C -1.87 -1.79 -0.52", "C -0.61 -2.52 -0.52", "H -1.04 0.14 -0.86", "H -0.64 0.83 0.86", "H 1.04 -0.14 0.86", "H 0.64 -0.83 -0.86"], "landing_from_above": ["Cr 3.06 0.48 2.67", "C -1.83 2.48 0.23", "C -0.62 1.86 0.57", "C 1.83 -3.91 -0.16", "C 0.61 -1.86 -0.55", "C 1.82 -2.49 -0.23", "C 1.94 0.40 0.74", "C 3.07 -0.36 0.28", "C 0.61 2.52 0.52", "C 1.87 1.80 0.56", "C 3.05 -1.76 0.01", "C 3.08 2.50 0.32", "C -4.30 -0.36 -0.17", "C -3.08 -2.50 -0.31", "C -3.07 0.34 -0.26", "C -1.92 -0.40 -0.58", "C -3.05 1.76 -0.01", "C -0.62 -3.92 -0.31", "C 0.61 -4.62 -0.21", "C -1.87 -1.79 -0.52", "C -0.61 -2.51 -0.51", "H -1.04 0.14 -0.87", "H -0.64 0.83 0.86", "H 1.03 -0.14 0.95", "H 0.64 -0.81 -0.79"], "deepest_minimum": ["Cr -0.19 -0.33 0.34", "C -1.83 2.46 0.18", "C -0.60 1.77 0.52", "C 1.85 -3.91 -0.19", "C 0.65 -1.84 -0.72", "C 1.86 -2.50 -0.31", "C 1.83 0.37 0.52", "C 3.04 -0.35 0.18", "C 0.64 2.51 0.49", "C 1.86 1.81 0.49", "C 3.05 -1.77 -0.05", "C 3.08 2.50 0.32", "C -4.31 -0.35 -0.19", "C -3.08 -2.49 -0.29", "C -3.10 0.36 -0.31", "C -1.92 -0.36 -0.72", "C -3.06 1.76 -0.05", "C -0.62 -3.91 -0.29", "C 0.61 -4.62 -0.21", "C -1.86 -1.80 -0.58", "C -0.62 -2.51 -0.58", "H -1.30 0.13 -1.48", "H -0.72 1.11 1.45", "H 1.32 -0.07 1.45", "H 0.77 -1.06 -1.48"], "top_of_the_path": ["Cr -0.11 -0.84 0.74", "C -1.84 2.51 0.33", "C -0.64 1.92 0.70", "C 1.84 -3.92 -0.25", "C 0.65 -1.87 -0.82", "C 1.85 -2.50 -0.35", "C 1.88 0.36 0.70", "C 3.04 -0.36 0.25", "C 0.61 2.54 0.63", "C 1.85 1.79 0.62", "C 3.04 -1.77 -0.04", "C 3.05 2.48 0.33", "C -4.29 -0.35 -0.12", "C -3.07 -2.50 -0.32", "C -3.06 0.36 -0.16", "C -1.88 -0.37 -0.51", "C -3.06 1.76 0.09", "C -0.62 -3.94 -0.43", "C 0.61 -4.63 -0.32", "C -1.85 -1.80 -0.56", "C -0.62 -2.54 -0.69", "H -1.09 0.21 -0.98", "H -0.72 0.93 1.11", "H 1.40 -0.11 1.60", "H 0.76 -0.97 -1.43"]}, "run_times": ["relaxation with r²SCAN+rVV10 in our DFT code (2 atoms): 4 s on 8 vCPUs (AMD EPYC).", "starting structures, relaxed by the learned potential PET-MAD-S 1.6 (74 atoms): 76 s on 4 vCPUs (AMD EPYC).", "r²SCAN+rVV10 relaxations in our DFT code, with searches for lower electronic states, 27 runs (74 to 75 atoms): 94 to 693 s each on 16 vCPUs (AMD EPYC, Intel Xeon).", "a search for resting places and paths, by the learned potential PET-MAD-S 1.6 (75 atoms): 2,833 s on 8 vCPUs (AMD EPYC).", "r²SCAN+rVV10 climbing elastic band in our DFT code, with a search for lower electronic states at its top, 11 runs (75 atoms): 467 to 2,903 s each on 16 vCPUs (AMD EPYC).", "single points in our DFT code, with searches for lower electronic states, by r²SCAN+rVV10, rev-vdW-DF2, RPBE, 5 runs (1 to 75 atoms): 37 to 448 s each on 16 vCPUs (AMD EPYC).", "HSE06+rVV10 single point in our DFT code, started from r²SCAN+rVV10's, with searches for lower electronic states, 4 runs (74 to 75 atoms): 22 to 36 s each on one H200.", "single points in our DFT code, with searches for lower electronic states, by r²SCAN+rVV10 (74 atoms): 168 s on 16 vCPUs (AMD EPYC).", "HSE06+rVV10 single point in our DFT code, started from r²SCAN+rVV10's, with searches for lower electronic states (1 atoms): 13 s on one H100.", "r²SCAN+rVV10 relaxation of the solid metal in our DFT code (2 atoms): 12 s on 8 vCPUs (AMD EPYC)."]}